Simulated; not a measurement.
{"formula": "DyVO4", "space_group": "I4_1/amd", "property": "relaxed structure and ground state", "method": {"name": "revPBE+D3", "program": "our DFT code", "in_general": "The crystal is relaxed with density functional theory in our DFT code, a plane-wave PAW code, using revPBE+D3, with spin. That is revPBE, a GGA functional, with the D3(BJ) correction for dispersion forces. DFT starts from a learned potential's guess (PET-MAD or PET-OMat) where that lies near the starting structure, and from the starting structure too where the guess goes far. A few collinear magnetic orders are tried wherever a moment survives, and the relaxation keeps the starting symmetry unless such an order lowers it. All this is at 0 K, for perfectly ordered crystals, without zero-point energy, spin–orbit coupling or a Hubbard U.", "caveats": ["Holding 4f in the core can leave false steps in formation energy against La and Lu, which keep it in the valence. We haven't measured them in revPBE+D3. A frozen 4f shell overstates the lanthanides' contraction. In our r²SCAN tests against measured cells, insulators' volumes were typically 2% too large with Pr or Nd and 1 to 2% too small with Dy to Tm, against 0.5% too large with Y, La or Lu.", "Our PAW files hold the 4f electrons of Dy in the core, as those of a trivalent ion, so its 4f moments and levels are left out unless a method treats that shell by name."]}, "notes": ["Dy is calculated as trivalent, with its 4f electrons held in the core, so their moment and levels are left out. Its PAW file is pslibrary's, regenerated by Quantum ESPRESSO 7.5's atomic code with an added f projector that was set by agreement with VASP.", "Holding 4f in the core can leave false steps in formation energy against La and Lu, which keep it in the valence. We haven't measured them in revPBE+D3. A frozen 4f shell overstates the lanthanides' contraction. In our r²SCAN tests against measured cells, insulators' volumes were typically 2% too large with Pr or Nd and 1 to 2% too small with Dy to Tm, against 0.5% too large with Y, La or Lu."], "structure": {"origin_choice": 2, "cell": {"a": 7.142, "c": 6.297}, "sites": [["Dy", "4a", 0, 0.75, 0.125], ["V", "4b", 0, 0.25, 0.375], ["O", "16h", 0, 0.0649, 0.2013]], "relaxed_in": "revPBE+D3", "starting_structure": "a measured one from the Crystallography Open Database", "before_relaxation": {"space_group": "I4_1/amd", "origin_choice": 2, "cell": {"a": 7.143, "c": 6.313}, "sites": [["Dy", "4a", 0, 0.75, 0.125], ["V", "4b", 0, 0.25, 0.375], ["O", "16h", 0, 0.065, 0.199]]}}, "values": {"volume_Å3_per_atom": 13.38, "density_g_per_cm3": 5.74, "formation_energy_eV_per_atom": -2.942, "band_gap_eV": 2.95, "least_direct_gap_eV": 2.95, "magnetic_order_without_4f_moments": "none"}, "measured": ["Measured at an unlisted temperature: a = 7.143 Å and c = 6.313 Å (Fuess and Kallel, Journal of Solid State Chemistry 5, 11, 1972; COD 1526060). The relaxed volume is 0.3% smaller. In the measured cell, the relaxed fractional coordinates put every atom within 0.02 Å of its measured place."], "notes_on_the_results": {"notes": ["Relaxed DyVO₄: space group I4_1/amd, 12 atoms in the primitive cell, 13.38 Å³ per atom, 5.74 g/cm³", "Neighbours: Dy has 8 O (4 at 2.30 and 4 at 2.44 Å) [distorted DyO₈ triangular dodecahedron]. V has 4 O at 1.72 Å [VO₄ tetrahedron, angles 101 to 114°]. O has 1 V at 1.72 Å and 2 Dy at 2.30 and 2.44 Å. The shortest Dy–V distance is 3.15 Å, Dy–Dy 3.90 Å and V–V 3.90 Å.", "Formation energy: −2.942 eV per atom, from hcp Dy (space group P6_3/mmc), bcc V (space group Im-3m) and O₂ molecules.", "Magnetism: no moments survive from a start with parallel spins. Dy's 4f moment is left out, since its 4f electrons are held in the core.", "Band gap (revPBE+D3): 2.95 eV, direct, at Γ."]}, "run_times": {"this_calculation": ["Our DFT code, revPBE+D3 single point, 2 runs (12 atoms): 3 s (256 k-points) and 8 s (4×4×4 k-mesh, spin-polarised) on 4 vCPUs.", "Our DFT code, revPBE+D3 relaxation (12 atoms, 4×4×4 k-mesh, 7 steps): 19 s on 4 vCPUs (Intel Xeon).", "Our DFT code, revPBE+D3 single point with band energies, 3 runs (12 atoms, 4×4×4 k-mesh): from 3 s (bands at 10 k-points) to 4 s (bands at 9 k-points) on 4 vCPUs, summing to 11 s.", "s-dftd3, D3 dispersion energies at several volumes (12 atoms): 1 s on 4 vCPUs (Intel Xeon).", "Together these used 2.8 vCPU-minutes."]}}